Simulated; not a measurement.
{"formula": "Na3NdTm2Se6", "space_group": "C2/m", "property": "relaxed structure and formation energy", "method": {"name": "r²SCAN+rVV10", "program": "our DFT code"}, "notes": ["A learned potential took the relaxation's first steps, and DFT finished it. No distortion of lower symmetry was looked for, except any that an order of spins or orbitals brings, so the crystal may be unstable against one.", "The hull is built from a list of measured and predicted phases of these elements, in the same method. Most of those were relaxed by a learned potential and then loosely by DFT, which in a few left the potential's cell as it was.", "A label such as Na1 counts that element's sites, in the structure's order.", "The formation energy is relative to bcc Na, double hcp Nd, hcp Tm (taken without spin, though weak 5d moments would lower that metal by about 25 meV per atom in r²SCAN with 4f frozen) and trigonal Se.", "Our list of phases has no other structure of this formula, so none was compared.", "Nd and Tm are calculated as trivalent, with their 4f electrons held in the core, so those moments and levels are left out. Their PAW files are pslibrary's, regenerated with an added f projector that was set by agreement with VASP.", "Holding 4f in the core leaves false steps in formation energy from one lanthanide to the next. The energy above the hull mostly cancels these steps. A frozen 4f shell overstates the lanthanides' contraction. In our r²SCAN tests against measured cells, insulators' volumes were typically 2% too large with Pr or Nd and 1 to 2% too small with Dy to Tm, against 0.5% too large with Y, La or Lu. Tm's empty 4f level may really lie below the conduction band, and narrow the gap.", "The gap in r²SCAN+rVV10 is usually too narrow, unless a real 4f level lies inside it."], "values": {"formation_energy_eV_per_atom": -1.974, "energy_above_hull_meV_per_atom": 6, "band_gap_eV": 2.17, "gap_is_direct": false, "least_direct_gap_eV": 2.63, "density_g_per_cm3": 5.63, "volume_Å3_per_atom": 25.19, "magnetic_order_without_4f_moments": "none", "dimensions_of_bonding": 3, "is_polar": false, "nearest_neighbours_Å": {"Tm–Se": 2.83, "Nd–Se": 2.93, "Na–Se": 2.94}, "neighbours": {"Na1": "6 Se (2 at 2.94 and 4 at 3.04 Å) [NaSe₆ octahedron, angles 85 to 95°]", "Na2": "6 Se (2 at 2.96, 2 at 3.01 and 2 at 3.04 Å) [NaSe₆ octahedron, angles 85 to 95°]", "Nd": "6 Se (4 at 2.93 and 2 at 2.94 Å) [NdSe₆ octahedron, angles 87 to 93°]", "Tm": "6 Se (4 at 2.83 and 2 at 2.84 Å) [TmSe₆ octahedron]", "Se1": "2 Tm at 2.84 Å, 3 Na (1 at 2.94 and 2 at 3.01 Å) and 1 Nd at 2.94 Å", "Se2": "2 Tm at 2.83 Å, 1 Nd at 2.93 Å and 3 Na (1 at 2.96 and 2 at 3.04 Å)"}, "lowest_mixture_of_other_formulas": [{"formula": "NaTmSe2", "space_group": "R-3m", "share_of_atoms": 0.667, "formation_energy_eV_per_atom": -1.99, "structure_is_by_analogy": true}, {"formula": "NaNdSe2", "space_group": "R-3m", "share_of_atoms": 0.333, "formation_energy_eV_per_atom": -1.959, "structure_is_from": "the Materials Project"}], "energy_above_that_mixture_meV_per_atom": 6}, "structure": {"cell": {"a": 7.13, "b": 12.352, "c": 7.267, "beta": 109.14}, "sites": [["Na", "2a", 0, 0, 0], ["Na", "4g", 0, 0.3357, 0], ["Nd", "2d", 0, 0.5, 0.5], ["Tm", "4h", 0, 0.167, 0.5], ["Se", "4i", 0.2327, 0, 0.7333], ["Se", "8j", 0.2503, 0.3275, 0.7328]], "relaxed_in": "r²SCAN+rVV10", "before_relaxation": {"source": "a calculated one from the Alexandria database", "space_group": "C2/m", "cell": {"a": 7.205, "b": 12.483, "c": 7.412, "beta": 108.95}, "sites": [["Na", "2a", 0, 0, 0], ["Na", "4g", 0, 0.3351, 0], ["Nd", "2d", 0, 0.5, 0.5], ["Tm", "4h", 0, 0.167, 0.5], ["Se", "4i", 0.2322, 0, 0.73], ["Se", "8j", 0.2489, 0.3278, 0.7294]]}}, "notes_on_the_results": {"notes": ["Through its 6 Se, each Na shares edges with 6 Na, 2 Nd and 4 Tm, and corners with 2 Nd and 4 Tm. Through its 6 Se, Nd shares edges with 6 Na and 6 Tm, and corners with 6 Na. Through its 6 Se, Tm shares edges with 6 Na, 3 Nd and 3 Tm, and corners with 6 Na.", "No moments survive from a start with parallel spins.", "The band gap is indirect, from Γ to the zone-boundary point k = (0.5, 0.5, −0.5). The least direct gap lies at the zone-boundary point k = (0.5, 0.5, −0.5). Here k is in the reciprocal axes of the conventional cell."], "on_the_method": {"known_error": "On compounds with a large volume per atom in our tests, it missed measured formation enthalpies by 0.06 eV per atom and volumes by 1.7% on average. Its competing phases and elements may have used any of our builds. Put on one zero, their energies agreed within 0.13 meV per atom in nine of ten, but about one magnetic run in fifty ended in another state."}}, "run_times": {"relaxation_and_ground_state": ["The learned potential PET-OMat, first guess at the structure, which DFT may not use (12 atoms): 10 s on 4 vCPUs (AMD EPYC).", "Our DFT code, r²SCAN+rVV10 single point (12 atoms, 40 k-points, spin-polarised): 9 s on 4 vCPUs (AMD EPYC).", "Our DFT code, r²SCAN+rVV10 single point (12 atoms, 135 k-points): 6 s on 16 vCPUs (AMD EPYC).", "Our DFT code, r²SCAN+rVV10 relaxation (12 atoms, 40 k-points, 5 steps): 8 s on 16 vCPUs (AMD EPYC).", "Our DFT code, r²SCAN+rVV10 single point with band energies, 2 runs (12 atoms, 36 k-points): 7 s (bands at 34 k-points) and 12 s (bands at 79 k-points) on 16 vCPUs (Intel Xeon).", "Our DFT code, r²SCAN+rVV10 single point with band energies (12 atoms, 36 k-points, bands at 8 k-points): 6 s on 4 vCPUs (AMD EPYC).", "Together these used 10 vCPU-minutes."]}}